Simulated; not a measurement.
{"formula": "Ta3Mo", "space_group": "Immm", "property": "electric field gradients and quadrupole couplings", "method": {"name": "r²SCAN", "program": "dft", "known_error": "In our tests on 74 crystals, 83 quadrupole couplings of various elements lay typically 10% from the measured ones, and within 25% four times in five, though small ones can be far off."}, "notes": ["The gradients are for atoms at rest. Vzz is the tensor's principal value of largest size. A coupling is the size of eQVzz/h, for the isotope's tabulated quadrupole moment Q (Stone, IAEA, INDC(NDS)-0833, 2021). A site's number counts its element's sites in the structure's order.", "Spin–orbit coupling is left out, which can move the gradients at and beside Ta. In our tests it moved some heavy elements' by next to nothing, and Bi's in Bi₂Se₃ by over half."], "caution": "Some of these results are doubtful; see the notes after them.", "values": {"sites": {"Ta1": {"Vzz_1e21_V_per_m2": -6.41, "asymmetry": 0.99, "isotope": "181Ta", "quadrupole_coupling_size_MHz": 492, "highest_NQR_line_MHz": 94.3}, "Ta2": {"Vzz_1e21_V_per_m2": 2.2, "asymmetry": 0.46, "isotope": "181Ta", "quadrupole_coupling_size_MHz": 169, "highest_NQR_line_MHz": 35.4}, "Mo": {"Vzz_1e21_V_per_m2": -2.16, "asymmetry": 0.67, "Vzz_axis": "along a", "isotope": "95Mo", "quadrupole_coupling_size_MHz": 1.15, "highest_NQR_line_MHz": 0.322}}}, "structure": {"cell": {"a": 3.245, "b": 4.627, "c": 9.251}, "sites": [["Ta", "2a", 0, 0, 0], ["Ta", "4j", 0.5, 0, 0.2612], ["Mo", "2c", 0.5, 0.5, 0]], "relaxed_in": "r²SCAN", "starting_structure": "a calculated one from the Alexandria database"}, "ground_state": {"method": "r²SCAN", "program": "dft", "energy_above_hull_meV_per_atom": 7, "magnetic_order": "none"}, "notes_on_the_results": {"notes": ["By Löwdin's projections, Mo's d orbitals hold 5.44 electrons, and dxy + dx²−y² − (dxz + dyz)/2 − dz² is −0.01, with z along the axis of Vzz. These counts move charge from anions to cations, so they compare only between sites with like neighbours, and to about 0.03 electron. A positive imbalance makes Vzz more positive, but uneven p orbitals, which aren't counted, often outweigh it.", "At Ta1 and Ta2, a coarser mesh of k-points may change the gradient by up to a quarter, or by 0.04 × 10²¹ V/m² where it is small.", "Where the asymmetry is near 1, Vzz's sign and axis say little."]}, "run_times": {"this_property": ["r²SCAN single point with electric field gradients, 2 runs (4 atoms): 9 s (6,000 k-points) and 25 s (13,824 k-points) on 16 vCPUs (AMD EPYC).", "r²SCAN single point (4 atoms, 3,000 k-points): 23 s on 4 vCPUs (AMD EPYC).", "Together these used 11 vCPU-minutes."]}}